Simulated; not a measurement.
{"formula": "Ta6RuGa", "space_group": "Pm-3", "property": "relaxed structure and formation energy", "method": {"name": "r²SCAN", "program": "dft", "known_error": "On alloys and other crystals with few anions or none in our tests, it missed measured formation enthalpies by 0.05 eV per atom and volumes by 1.5% on average. Its competing phases and elements may have used any of our builds. Put on one zero, their energies agreed within 0.13 meV per atom in nine of ten, but about one magnetic run in fifty ended in another state."}, "notes": ["A learned potential took the relaxation's first steps, and DFT finished it. No distortion of lower symmetry was looked for, except any that an order of spins or orbitals brings, so the crystal may be unstable against one.", "The values with spin–orbit coupling rest on a further run, with no atom moved. All the others leave it out.", "The hull is built from a list of measured and predicted phases of these elements, in the same method. Most of those were relaxed by a learned potential and then loosely by DFT, which in a few left the potential's cell as it was.", "In our tests the cohesive energies of 22 transition metals missed by 0.4 eV per atom on average, and a compound carries its elements' errors in proportion.", "The states at the Fermi level are averaged over about 0.1 eV.", "The formation energy is relative to bcc Ta, hcp Ru and α-Ga.", "Our list of phases has no other structure of this formula, so none was compared."], "values": {"formation_energy_eV_per_atom": -0.239, "energy_above_hull_meV_per_atom": 43, "cohesive_energy_eV_per_atom": 7.35, "band_gap_eV": 0.0, "states_at_fermi_level_per_eV_per_atom": 0.58, "unenhanced_sommerfeld_coefficient_mJ_per_K2_per_mol_of_atoms": 1.38, "density_g_per_cm3": 15.33, "volume_Å3_per_atom": 17.01, "magnetic_order": "none", "formation_energy_with_spin_orbit_eV_per_atom": -0.242, "band_gap_with_spin_orbit_eV": 0.0, "states_at_fermi_level_with_spin_orbit_per_eV_per_atom": 0.63, "dimensions_of_bonding": 3, "is_polar": false, "nearest_neighbours_Å": {"Ta–Ta": 2.54, "Ta–Ru": 2.87, "Ta–Ga": 2.88}, "neighbours": {"Ta": "10 Ta (1 at 2.54, 1 at 2.61 and 8 at 3.15 Å), 2 Ru at 2.87 Å and 2 Ga at 2.88 Å", "Ru": "12 Ta at 2.87 Å [icosahedron]", "Ga": "12 Ta at 2.88 Å [icosahedron]"}, "lowest_mixture_of_other_formulas": [{"formula": "Ta5Ru", "space_group": "C2/m", "share_of_atoms": 0.562, "formation_energy_eV_per_atom": -0.229, "structure_is_from": "Alexandria"}, {"formula": "Ta3Ga2", "space_group": "P4/mbm", "share_of_atoms": 0.312, "formation_energy_eV_per_atom": -0.364, "structure_is_from": "the Materials Project"}, {"formula": "Ta3Ru", "space_group": "P4/mmm", "share_of_atoms": 0.125, "formation_energy_eV_per_atom": -0.313, "structure_is_from": "Alexandria"}], "energy_above_that_mixture_meV_per_atom": 43}, "structure": {"cell": {"a": 5.144}, "sites": [["Ta", "6f", 0.2467, 0, 0.5], ["Ru", "1a", 0, 0, 0], ["Ga", "1b", 0.5, 0.5, 0.5]], "relaxed_in": "r²SCAN", "before_relaxation": {"source": "a calculated one from the Alexandria database", "space_group": "Pm-3", "cell": {"a": 5.176}, "sites": [["Ta", "6f", 0.2469, 0, 0.5], ["Ru", "1a", 0, 0, 0], ["Ga", "1b", 0.5, 0.5, 0.5]]}}, "notes_on_the_results": {"notes": ["No lower state came from starting with parallel spins."]}, "run_times": {"relaxation_and_ground_state": ["The learned potential PET-MAD, first guess at the structure, which DFT may not use (8 atoms): 20 s on 4 vCPUs (Intel Xeon).", "r²SCAN single point, 5 runs (8 atoms): from 11 s (250 k-points, light settings) to 20 s (686 k-points) on 4 vCPUs (Intel Xeon), summing to 78 s.", "r²SCAN relaxation (8 atoms, 250 k-points, 5 steps): 12 s on 4 vCPUs (Intel Xeon).", "r²SCAN single point with band energies (8 atoms, 432 k-points, bands at 100 k-points): 14 s on 4 vCPUs (Intel Xeon).", "r²SCAN single point with density of states (8 atoms, 128 k-points, 1,024-point k-mesh for the density of states): 19 s on 4 vCPUs (Intel Xeon).", "r²SCAN+SOC single point with density of states (8 atoms, 128 k-points, 1,024-point k-mesh for the density of states): 7 s on 16 vCPUs (AMD EPYC).", "Together these used 11 vCPU-minutes."]}}